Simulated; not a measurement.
{"formula": "Tl2Pt5S6", "space_group": "P2_1/c", "property": "spin–orbit splittings at the band edges", "method": {"name": "r²SCAN with spin–orbit coupling", "program": "dft", "known_error": "In our tests on 11 semiconductors with no atom heavier than tellurium, r²SCAN's split-off energies were typically 5% under the measured ones (in Carrier and Wei, arXiv:cond-mat/0403409), while its gaps are usually too narrow, and its spin splittings have had only one test against measurement (Sakano et al., arXiv:1205.3005)."}, "notes": ["The bands, and so the gap, were made self-consistent with spin–orbit coupling, with no atom moved.", "The crystal has an inversion, which with time reversal keeps every level twofold, so no band's spins are split.", "Coordinates of k are in the reciprocal axes of the conventional cell.", "The remaining notes are on the crystal's structure and ground state.", "With spin–orbit coupling a gap in r²SCAN is usually too narrow, so it needn't be nearer the real one than the gap without."], "caution": "The crystal's structure or ground state is in some doubt; see the notes after the results.", "structure": {"cell": {"a": 7.013, "b": 7.011, "c": 12.404, "beta": 116.4}, "sites": [["Tl", "4e", 0.3375, 0.2098, 0.4548], ["Pt", "2a", 0, 0, 0], ["Pt", "4e", 0.0007, 0.5731, 0.7674], ["Pt", "4e", 0.4997, 0.1868, 0.2551], ["S", "4e", 0.1545, 0.6572, 0.388], ["S", "4e", 0.2559, 0.0602, 0.6645], ["S", "4e", 0.2575, 0.5663, 0.6932]], "relaxed_in": "r²SCAN", "starting_structure": "a calculated one from the Materials Project"}, "values": {"r²SCAN_gap_without_the_coupling_eV": 1.17, "r²SCAN_gap_with_the_coupling_eV": 1.03, "valence_top_at": "zone-boundary point k = (0.5, 0, 0)", "conduction_bottom_at": "zone-boundary point k = (0.5, 0.5, −0.5)", "valence_spin_splitting_meV": 0, "valence_spin_splitting_coefficient_α_eV_Å": 0, "conduction_spin_splitting_meV": 0, "conduction_spin_splitting_coefficient_α_eV_Å": 0}, "ground_state": {"method": "r²SCAN", "program": "dft", "energy_above_hull_meV_per_atom": 0, "magnetic_order": "none"}, "notes_on_the_results": {"notes": ["Without the coupling, neither edge is a threefold level that lies clear of the other bands, so no split-off energy is given.", "The remaining notes are on the crystal's structure and ground state.", "The ground state's band edges weren't searched for again with spin–orbit coupling, so its gap with that may be too wide.", "Without spin–orbit coupling, a narrow gap in r²SCAN of a compound of Sb, Te, Hg or Tl can be too wide as well as too narrow."]}, "run_times": {"this_property": ["r²SCAN+SOC single point with band energies (26 atoms, 18 k-points, with a search for the band edges over many further k-points): 40 s on 16 vCPUs (AMD EPYC)."]}}